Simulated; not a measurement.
{"formula": "YAl5", "space_group": "P6_322", "property": "relaxed structure and formation energy", "method": {"name": "r²SCAN", "program": "dft", "known_error": "On alloys and other crystals with few anions or none in our tests, it missed measured formation enthalpies by 0.05 eV per atom and volumes by 1.5% on average. Its competing phases and elements may have used any of our builds. Put on one zero, their energies agreed within 0.13 meV per atom in nine of ten, but about one magnetic run in fifty ended in another state."}, "notes": ["A learned potential took the relaxation's first steps, and DFT finished it. No distortion of lower symmetry was looked for, except any that an order of spins or orbitals brings, so the crystal may be unstable against one.", "The hull is built from a list of measured and predicted phases of these elements, in the same method. Most of those were relaxed by a learned potential and then loosely by DFT, which in a few left the potential's cell as it was.", "In our tests the cohesive energies of 22 transition metals missed by 0.4 eV per atom on average, and a compound carries its elements' errors in proportion.", "The states at the Fermi level are averaged over about 0.1 eV.", "A label such as Al1 counts that element's sites, in the structure's order.", "The formation energy is relative to hcp Y (ferromagnetic in r²SCAN, unlike the real metal; the moments lower that metal by about 40 meV per Y atom) and fcc Al.", "Our list of phases has no other structure of this formula, so none was compared."], "values": {"formation_energy_eV_per_atom": -0.271, "energy_above_hull_meV_per_atom": 41, "cohesive_energy_eV_per_atom": 3.95, "band_gap_eV": 0.0, "states_at_fermi_level_per_eV_per_atom": 0.37, "unenhanced_sommerfeld_coefficient_mJ_per_K2_per_mol_of_atoms": 0.88, "density_g_per_cm3": 3.37, "volume_Å3_per_atom": 18.36, "magnetic_order": "none", "dimensions_of_bonding": 3, "is_polar": false, "nearest_neighbours_Å": {"Al–Al": 2.67, "Y–Al": 3.15}, "neighbours": {"Y": "15 Al (6 at 3.15, 3 at 3.18 and 6 at 3.21 Å) and 1 Y at 3.51 Å", "Al1": "9 Al (3 at 2.77, 3 at 2.87 and 3 at 3.11 Å) and 3 Y at 3.18 Å", "Al2": "9 Al (3 at 2.73, 3 at 2.76 and 3 at 3.11 Å) and 3 Y at 3.15 Å", "Al3": "8 Al (2 at 2.73, 2 at 2.77 and 4 at 2.98 Å) and 2 Y at 3.15 Å", "Al4": "8 Al at 2.67 to 2.87 Å and 4 Y at 3.21 Å [icosahedron]"}, "lowest_mixture_of_other_formulas": [{"formula": "YAl3", "space_group": "P6_3/mmc", "share_of_atoms": 0.667, "formation_energy_eV_per_atom": -0.468, "structure_is_from": "the Materials Project"}, {"formula": "Al", "share_of_atoms": 0.333}], "energy_above_that_mixture_meV_per_atom": 41}, "structure": {"cell": {"a": 5.381, "c": 17.575}, "sites": [["Y", "4f", "1/3", "2/3", 0.1502], ["Al", "4e", 0, 0, 0.1126], ["Al", "4f", "1/3", "2/3", 0.6208], ["Al", "6g", 0.6387, 0, 0], ["Al", "6h", 0.8345, 0.669, 0.25]], "relaxed_in": "r²SCAN", "before_relaxation": {"source": "a guess, made by putting other elements into another crystal's structure, and relaxing or resizing it with learned potentials", "space_group": "P6_322", "cell": {"a": 5.404, "c": 17.594}, "sites": [["Y", "4f", "1/3", "2/3", 0.1492], ["Al", "4e", 0, 0, 0.1145], ["Al", "4f", "1/3", "2/3", 0.6197], ["Al", "6g", 0.6466, 0, 0], ["Al", "6h", 0.8338, 0.6676, 0.25]]}}, "notes_on_the_results": {"notes": ["The relaxed crystal is itself among the listed phases, one built by analogy with a form of SmAl₅.", "No lower state came from starting with parallel or opposed spins."]}, "run_times": {"relaxation_and_ground_state": ["The learned potential PET-MAD, first guess at the structure, which DFT may not use (24 atoms): 11 s on 4 vCPUs (AMD EPYC).", "r²SCAN single point, 3 runs (24 atoms): from 12 s (98 k-points, light settings) to 27 s (50 k-points, spin-polarised) on 4 vCPUs (AMD EPYC), summing to 54 s.", "r²SCAN single point, 8 runs: from 9 s (24 atoms, 243 k-points) to 31 s (48 atoms, 48 k-points, spin-polarised, light settings) on 16 vCPUs (AMD EPYC), summing to 2.0 min.", "r²SCAN relaxation, 2 runs (24 atoms): 12 s (147 k-points, 5 steps) and 13 s (243 k-points, 4 steps) on 16 vCPUs (AMD EPYC).", "r²SCAN single point with band energies (24 atoms, 192 k-points, bands at 57 k-points): 18 s on 16 vCPUs (AMD EPYC).", "Together these used 49 vCPU-minutes."]}}